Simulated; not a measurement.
{"formula": "Pa2O4Se", "space_group": "R-3m", "property": "refractive index and optical absorption", "method": {"name": "r²SCAN with spin–orbit coupling, by independent particles, with the shift that would give HSE06's gap without the coupling, and without excitons, local fields or phonons", "program": "dft", "known_error": "In our tests it missed 15 measured gaps of compounds of Tl, Pb or Bi by 0.4 eV on average, mostly too low, and eight refractive indices were 4% too high."}, "notes": ["Each transition is smeared by 0.1 eV, which limits how well an onset is placed.", "r²SCAN misplaces the f levels of Pa, so the transitions from or to them are unreliable.", "The remaining notes are on the crystal's structure and ground state.", "Few compounds of Pa have been made, so a missing competing phase is likelier than usual.", "Where empty 5f levels set the gap, that in r²SCAN can be far narrower than a hybrid functional's, and we haven't tested it against measurement.", "With spin–orbit coupling a gap in r²SCAN is usually too narrow, so it needn't be nearer the real one than the gap without."], "values": {"refractive_index_at_long_wavelengths": 3.0, "electronic_permittivity": 9.03, "refractive_index_at_589_nm": 3.47, "refractive_index_at_589_nm_by_polarisation": {"across c": 3.39, "along c": 3.62}, "birefringence_at_long_wavelengths": 0.031, "birefringence_at_589_nm": 0.233, "abbe_number": null, "onset_of_direct_absorption_at_1_per_μm_eV": 1.51, "onset_above_band_gap_eV": 0.14, "onset_of_direct_absorption_at_10_per_μm_eV": 1.95, "direct_absorption_at_589_nm_per_μm": 14, "efficiency_of_an_ideal_solar_cell_0.5_μm_thick_by_direct_absorption_percent": 27.8}, "structure": {"cell": {"a": 3.871, "c": 23.098}, "sites": [["Pa", "6c", 0, 0, 0.2344], ["O", "6c", 0, 0, 0.1392], ["O", "6c", 0, 0, 0.4256], ["Se", "3a", 0, 0, 0]], "relaxed_in": "r²SCAN", "starting_structure": "a calculated one from the Alexandria database"}, "ground_state": {"method": "r²SCAN", "program": "dft", "energy_above_hull_meV_per_atom": 0, "magnetic_order": "none"}, "notes_on_the_results": {"notes": ["Every transition is moved up by 0.73 eV, which without the coupling would make the least direct gap 1.93 eV, as in HSE06. The coupling narrows r²SCAN's least direct gap by 0.44 eV, to 0.76 eV, which the shift makes 1.49 eV. It narrows r²SCAN's band gap by 0.36 eV, and the same change turns the 1.73 eV in HSE06 into 1.37 eV.", "Some polarisation reaches 1 per μm at 1.49 eV, and at 1.67 eV all of them do, a spread of 0.17 eV. By axis, it is first reached at 1.49 eV across c and 1.67 eV along c.", "Up to 8 eV, the mean ε₂, smoothed by 0.1 eV, has peaks of 8.2 at 3.5 eV and 7.1 at 7.3 eV.", "Light of 589 nm lies above the direct gap, so the index there is the real part of a complex one, which we haven't tested and which can change fast with the wavelength. The mean index doesn't rise from 656 nm to 486, where it is 3.53 and 3.35, so it has no Abbe number.", "Sunlight (AM1.5G) offers 34.0 mA/cm² above the band gap of 1.37 eV, of which a film 500 nm thick on a mirror, with no reflection at its front, absorbs 28.2 by direct transitions. With only the radiative loss of a perfect absorber with that gap, a film's efficiency would be 27.8%.", "Without the coupling, by the same functional and shift, absorption would reach 1 per μm at 1.93 eV, which is 0.20 eV above its band gap of 1.73 eV; at 589 nm the absorption would be 16 per μm and the index 3.67; a film's efficiency would be 21.2%."]}, "run_times": {"this_property": ["r²SCAN single point (7 atoms, 100 k-points): 4 s on 4 vCPUs (AMD EPYC).", "HSE06 single point with band energies (7 atoms, 196 k-points, bands at 4 k-points): 2.1 min on 16 vCPUs (AMD EPYC).", "r²SCAN+SOC single point with band energies (7 atoms, 196 k-points, with a search for the band edges over many further k-points): 8 s on 16 vCPUs (Intel Xeon).", "r²SCAN+SOC single point with independent-particle optics (7 atoms, 432 k-points, 27,648-point k-mesh for the optics, 92 empty bands): 28 min on 32 vCPUs (Intel Xeon).", "r²SCAN single point with independent-particle optics (7 atoms, 432 k-points, 27,648-point k-mesh for the optics, 79 bands): 84 s on 16 vCPUs (Intel Xeon).", "r²SCAN single point with independent-particle optics (7 atoms, 432 k-points, 79 bands, k·p interpolation between the k-points): 26 s on 4 vCPUs (Intel Xeon).", "Together these used 16 vCPU-hours."]}}